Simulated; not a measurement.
{"formula": "Ba4ZnIr2O10", "space_group": "Cmc2_1", "property": "Mössbauer parameters", "of": {"nucleus": "193Ir"}, "method": {"name": "r²SCAN", "program": "dft", "known_error": "These runs use the DFT code's usual PAW data, as the ground state did."}, "notes": ["The hyperfine field rests on the calculated magnetic order, leaves out its orbital and dipolar parts, which can be as large, and isn't given as a value. It has hardly been tested at this nucleus, and may be several times off.", "Spin–orbit coupling is left out, which can move the gradients at and beside Ir. In our tests it moved some heavy elements' by next to nothing, and Bi's in Bi₂Se₃ by over half.", "The gradients are those of the magnetic state, whose order, uneven filling of the orbitals or slight distortion can give a site a gradient or an asymmetry that the structure's symmetry forbids.", "The gradient at Ir depends on how its open d shell is filled, which spin–orbit coupling, left out here, can change. In our tests on four salts of Fe with nearly degenerate d orbitals, the splittings were mostly 1.6 to 3 times too large.", "The remaining notes are on the crystal's structure and ground state.", "The magnetic orders were compared without spin–orbit coupling, which is strong on Ir, and can change which is lowest.", "r²SCAN can choose the wrong magnetic order, or give one to a crystal that really has none."], "caution": "The crystal's structure or ground state is in some doubt; see the notes after the results.", "values": {"sites": {"Ir1": {"isomer_shift_mm_per_s": 0.06, "quadrupole_splitting_mm_per_s": 3.43, "Vzz_1e21_V_per_m2": 21.0, "asymmetry": 0.6, "Vzz_axis": "towards a neighbouring O", "contact_hyperfine_field_T": null}, "Ir2": {"isomer_shift_mm_per_s": -0.18, "quadrupole_splitting_mm_per_s": -2.81, "Vzz_1e21_V_per_m2": -17.4, "asymmetry": 0.55, "Vzz_axis": "at 89° to its shortest bond (to O)", "contact_hyperfine_field_T": null}}, "mean_isomer_shift_mm_per_s": -0.06}, "structure": {"cell": {"a": 5.841, "b": 13.456, "c": 13.116}, "sites": [["Ba", "4a", 0, 0.0048, 0], ["Ba", "4a", 0, 0.2206, 0.2428], ["Ba", "4a", 0, 0.2802, 0.5271], ["Ba", "4a", 0, 0.4854, 0.7675], ["Zn", "4a", 0, 0.4029, 0.0381], ["Ir", "4a", 0, 0.1227, 0.7382], ["Ir", "4a", 0, 0.2484, 0.8954], ["O", "4a", 0, 0.0175, 0.2409], ["O", "4a", 0, 0.2048, 0.0339], ["O", "4a", 0, 0.2779, 0.7442], ["O", "4a", 0, 0.4595, 0.5664], ["O", "8b", 0.2245, 0.3544, 0.9193], ["O", "8b", 0.2281, 0.1384, 0.854], ["O", "8b", 0.2396, 0.1328, 0.6381]], "relaxed_in": "r²SCAN", "starting_structure": "a guess, made by putting other elements into another crystal's structure, and relaxing or resizing it with learned potentials"}, "ground_state": {"method": "r²SCAN", "program": "dft", "energy_above_hull_meV_per_atom": 20, "magnetic_order": "antiferromagnetic"}, "notes_on_the_results": {"notes": ["The parameters are for atoms at rest. Velocities are for the γ ray of 73 keV. The splitting has the sign of eQVzz, for the ground level's tabulated quadrupole moment Q of +751 mb (Stone, IAEA, INDC(NDS)-0833, 2021). A site's number counts its element's sites in the structure's order.", "At Ir1 the calculation gives a contact hyperfine field of size 63.4 T.", "At Ir2 the calculation gives a contact hyperfine field of size 50.7 T.", "By Löwdin's projections in the DFT code, Ir1's d orbitals hold 6.80 electrons, and dxy + dx²−y² − (dxz + dyz)/2 − dz² is +0.22, with z along the axis of Vzz; Ir2's d orbitals hold 6.90 electrons, and dxy + dx²−y² − (dxz + dyz)/2 − dz² is −0.17, with z along the axis of Vzz. These counts move charge from anions to cations, so they compare only between sites with like neighbours, and to about 0.03 electron. A positive imbalance makes Vzz more positive, but uneven p orbitals, which aren't counted, often outweigh it.", "The isomer shift is against Ir metal, from the density at the nucleus by a straight line that is fitted to the measured shifts of 7 sites. So few sites make the known error itself unsure, and five of them are complex ions, which we calculated in salts of our own choice.", "The remaining notes are on the crystal's structure and ground state.", "The ground state's band edges weren't searched for again with spin–orbit coupling, so its gap with that may be too wide.", "Without a U, the gap in r²SCAN of a compound with moments on an open d shell can be several times too narrow.", "By the formula's charges, its Ir has four 5d electrons, and in an octahedron spin–orbit coupling usually leaves such an ion with no moment (J = 0). So the real crystal may well have no moments on Ir, and no order of them. In our tests K₂OsBr₆ and Ba₂YIrO₆ kept their moments even with the coupling, though both are really non-magnetic (Warzanowski et al., doi:10.1103/PhysRevB.108.125120, 2023; and Hammerath et al., arXiv:1707.06027, 2017)."]}, "run_times": {"this_property": ["r²SCAN single point with electric field gradients (68 atoms, 40 k-points, spin-polarised): 3.9 min on 16 vCPUs (Intel Xeon).", "r²SCAN single point (68 atoms, 40 k-points, spin-polarised): 7.2 min on 16 vCPUs (AMD EPYC).", "Together these used 3.0 vCPU-hours."]}}